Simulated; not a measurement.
{"formula": "Ce3Ru2In3", "space_group": "C2/m", "property": "orbital make-up of the electronic states", "method": {"name": "r²SCAN, with Löwdin's projections of the states", "program": "our DFT code", "known_error": "In our tests on 61 crystals, our DFT code and VASP agreed within 0.05 eV on a centre and 1 point on a share nine times in ten, but another choice of orbitals often changes a share by 10 to 60% of itself, and typically moves a centre by 0.1 eV, or by 0.3 for an early metal's d and 0.7 for a metal's p."}, "notes": ["Our DFT code projects the states on free atoms' orbitals, made orthogonal by Löwdin's method, and our own script averages over energy, so counts and shares are approximate.", "A shell's centre is the mean energy of the middle 80% of its filled states, over all its element's atoms, and its marks are the means around their 10% and 90% points. Its count includes its share of the bonds, so a formally empty shell has one too.", "Energies are from the Fermi level, and states are counted down to −12 eV, or −17 for Ce 5d, In 5s and In 5p. A shell may have gaps between its marks, so its centre is a mean and needn't be a level. Weight in a distant band can pull a mark far out, and the centre too.", "Densities of states are of both spins, and are converged to about 5%, except beside narrow peaks and in dips. Those at the Fermi level are averaged over about 0.1 eV, so beside a steep edge they take in its tail.", "The rest of the states lies in shells that aren't named, such as most elements' outer s, or in no orbital, as between the atoms. Most metals' empty p shells aren't projected on, so their neighbours' counts and shares take in part of that weight.", "The d shell of Ce is wide enough to take in part of the neighbours' states, so its weight in the filled states and at the Fermi level can be too high.", "These states are calculated without spin–orbit coupling, which would split Ce 4f and In 5p.", "The remaining notes are on the crystal's structure and ground state.", "r²SCAN leaves the 4f electron of trivalent Ce at the Fermi level, which can make an insulator a metal. A partly filled 4f shell has several states in r²SCAN, and a calculation can end in one that is up to 0.1 eV per atom above the lowest.", "r²SCAN can give a metal moments that are too large, or that the real one lacks, and can choose the wrong order."], "caution": "The crystal's structure or ground state is in some doubt; see the notes after the results.", "values": {"filled_shells": {"Ce 5d": {"electrons_per_atom": 2.3, "centre_eV": -2.36, "lower_mark_eV": -5.1, "upper_mark_eV": -0.5}, "Ce 4f": {"electrons_per_atom": 1.1, "centre_eV": -1.11, "lower_mark_eV": -3.0, "upper_mark_eV": -0.2}, "Ru 4d": {"electrons_per_atom": 7.2, "centre_eV": -2.7, "lower_mark_eV": -3.9, "upper_mark_eV": -1.3}, "In 5s": {"electrons_per_atom": 1.1, "centre_eV": -5.68, "lower_mark_eV": -7.0, "upper_mark_eV": -2.3}, "In 5p": {"electrons_per_atom": 2.0, "centre_eV": -2.08, "lower_mark_eV": -4.9, "upper_mark_eV": -0.5}}, "states_at_the_fermi_level_per_eV_per_atom": 0.68, "mean_states_per_eV_per_atom_in_ranges_from_the_fermi_level": {"−1.5 to 0 eV": 0.8, "−0.3 to 0 eV": 0.55, "0 to 0.3 eV": 1.11, "0 to 1.5 eV": 3.19}, "shares_at_the_fermi_level_percent": {"Ce 4f": 44, "Ce 5d": 25, "In 5p": 17, "Ru 4d": 7, "In 5s": 1, "the rest": 5}, "states_at_the_fermi_level_per_eV_per_atom_of_its_element": {"Ce 5d": 0.45, "Ce 4f": 0.79, "Ru 4d": 0.2, "In 5s": 0.025, "In 5p": 0.3}}, "structure": {"cell": {"a": 16.544, "b": 4.868, "c": 4.923, "beta": 95.93}, "sites": [["Ce", "2a", 0, 0, 0], ["Ce", "4i", 0.1733, 0, 0.5638], ["Ru", "4i", 0.2098, 0, 0.138], ["In", "2d", 0, 0.5, 0.5], ["In", "4i", 0.3668, 0, 0.9695]], "relaxed_in": "r²SCAN", "starting_structure": "a calculated one from the Materials Project"}, "ground_state": {"method": "r²SCAN", "program": "our DFT code", "energy_above_hull_meV_per_atom": 1, "magnetic_order": "ferromagnetic", "kind_of_order_is_decided_in_this_method": false}, "notes_on_the_results": {"notes": ["Within 1.5 eV of the Fermi level the density of states, per eV and atom and averaged over about 0.1 eV, is highest (5.97) at +0.55 eV. It stays above half of that from +0.33 to +0.93 eV. Within 1.5 eV of the Fermi level it is lowest (0.51) at −0.10 eV.", "The remaining notes are on the crystal's structure and ground state.", "The magnetic order is undecided, since the lowest states are too close to rank with confidence."]}, "run_times": {"this_property": ["Our DFT code, r²SCAN single point with density of states (8 atoms, 448 k-points, 14×14×14 k-mesh for the density of states, spin-polarised): 6.2 min on 16 vCPUs (AMD EPYC).", "Our DFT code, r²SCAN single point with density of states (8 atoms, 1,584 k-points, 14×14×14 k-mesh for the density of states, spin-polarised): 12 min on 32 vCPUs (Intel Xeon).", "Together these used 8.3 vCPU-hours."]}}